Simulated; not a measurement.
{"formula": "Rb4SnGeTe6", "space_group": "P1", "property": "electric field gradients and quadrupole couplings", "method": {"name": "r²SCAN+rVV10", "program": "dft", "known_error": "In our tests on 74 crystals, 83 quadrupole couplings of various elements lay typically 10% from the measured ones, and within 25% four times in five, though small ones can be far off."}, "notes": ["The gradients are for atoms at rest. Vzz is the tensor's principal value of largest size. A coupling is the size of eQVzz/h, for the isotope's tabulated quadrupole moment Q (Stone, IAEA, INDC(NDS)-0833, 2021). A site's number counts its element's sites in the structure's order.", "Spin–orbit coupling is left out, which can move the gradients at and beside Sn and Te. In our tests it moved some heavy elements' by next to nothing, and Bi's in Bi₂Se₃ by over half.", "The remaining notes are on the crystal's structure and ground state.", "The gap in r²SCAN+rVV10 is typically 20 to 30% too narrow, by our tests.", "With spin–orbit coupling a gap in r²SCAN+rVV10 is usually too narrow, so it needn't be nearer the real one than the gap without."], "caution": "Some of these results are doubtful; see the notes after them.", "values": {"sites": {"Rb1": {"Vzz_1e21_V_per_m2": 2.24, "asymmetry": 0.51, "Vzz_axis": "at 50° to its shortest bond (to Te)", "isotope": "87Rb", "quadrupole_coupling_size_MHz": 7.23, "highest_NQR_line_MHz": 3.77}, "Rb2": {"Vzz_1e21_V_per_m2": 3.29, "asymmetry": 0.94, "Vzz_axis": "at 63° to its shortest bond (to Te)", "isotope": "87Rb", "quadrupole_coupling_size_MHz": 10.6, "highest_NQR_line_MHz": 6.03}, "Rb3": {"Vzz_1e21_V_per_m2": -2.95, "asymmetry": 0.89, "Vzz_axis": "at 38° to its shortest bond (to Te)", "isotope": "87Rb", "quadrupole_coupling_size_MHz": 9.53, "highest_NQR_line_MHz": 5.36}, "Rb4": {"Vzz_1e21_V_per_m2": -2.18, "asymmetry": 0.92, "Vzz_axis": "at 64° to its shortest bond (to Te)", "isotope": "87Rb", "quadrupole_coupling_size_MHz": 7.03, "highest_NQR_line_MHz": 3.98}, "Sn": {"Vzz_1e21_V_per_m2": 10.4, "asymmetry": 0.92}, "Ge": {"Vzz_1e21_V_per_m2": 6.95, "asymmetry": 0.87, "isotope": "73Ge", "quadrupole_coupling_size_MHz": 32.9, "highest_NQR_line_MHz": 5.14}, "Te1": {"Vzz_1e21_V_per_m2": 64.7, "asymmetry": 0.1}, "Te2": {"Vzz_1e21_V_per_m2": -52.3, "asymmetry": 0.45}, "Te3": {"Vzz_1e21_V_per_m2": 66.1, "asymmetry": 0.05}, "Te4": {"Vzz_1e21_V_per_m2": 61.9, "asymmetry": 0.05}, "Te5": {"Vzz_1e21_V_per_m2": -53.6, "asymmetry": 0.55}, "Te6": {"Vzz_1e21_V_per_m2": 60.5, "asymmetry": 0.12}}}, "structure": {"cell": {"a": 7.458, "b": 8.045, "c": 9.568, "alpha": 73.71, "beta": 73.72, "gamma": 67.34}, "sites": [["Rb", "1a", 0, 0, 0], ["Rb", "1a", 0.2456, 0.3297, 0.2133], ["Rb", "1a", 0.5158, 0.279, 0.573], ["Rb", "1a", 0.7738, 0.598, 0.7851], ["Sn", "1a", 0.5242, 0.7435, 0.2068], ["Ge", "1a", 0.2367, 0.8617, 0.5807], ["Te", "1a", 0.0349, 0.1913, 0.6048], ["Te", "1a", 0.1424, 0.7588, 0.3722], ["Te", "1a", 0.252, 0.6107, 0.8131], ["Te", "1a", 0.5141, 0.0095, 0.9606], ["Te", "1a", 0.5991, 0.8526, 0.437], ["Te", "1a", 0.7361, 0.3929, 0.1811]], "relaxed_in": "r²SCAN+rVV10", "starting_structure": "a calculated one from the Open Quantum Materials Database"}, "ground_state": {"method": "r²SCAN+rVV10", "program": "dft", "energy_above_hull_meV_per_atom": 21, "magnetic_order": "none"}, "notes_on_the_results": {"notes": ["Where the asymmetry is near 1, Vzz's sign and axis say little."]}, "run_times": {"this_property": ["r²SCAN+rVV10 single point with electric field gradients (12 atoms, 90 k-points): 27 s on 16 vCPUs (Intel Xeon)."]}}